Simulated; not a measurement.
{"material": "TiS on Si(001)", "family": "metallic compounds on silicon and germanium", "design": {"semiconductor": "Si", "face": "(001)", "contact": "TiS"}, "name": "TiS on Si(001)", "semiconductor": "Si", "semiconductor_face": "(001)", "contact": "TiS", "contact_structure": "relaxed from COD 9008918", "contact_space_group": "P6_3/mmc", "spin": "none, so any magnetic order is left out", "terminating_element": null, "segregated_element": null, "method": "Periodic cells of alternating semiconductor and contact, each with two interfaces and its own orientation of the contact, which takes the strain. The learned potential PET-MAD chose each cell's endings and arrangement. Our DFT code then relaxed all but the semiconductor's middle in r²SCAN (PAW, 480 eV). A barrier joins r²SCAN's Fermi level to the bulk's HSE06 band edges through the electrostatic potential in that middle, with spin–orbit coupling in the valence edge. It and the interface energy are means of the cell's two interfaces. The interface energy is against the bulk semiconductor and the strained contact, whose strain energy is the learned potential's, at the chemical potentials given, which are in the middle of any range that is left free, and against the pure element for any added atoms. That with no reservoir has each cell at the potentials that favour it least, of those that the two crystals allow. A relaxation has settled once its forces are under 0.12 eV/Å and the next step promises under 0.03 eV, or once they are under 0.35 eV/Å and two steps have gained under 0.03 eV.", "check_against_measurements": {"summary": "This method failed its comparison with measurements on such contacts. Against published barriers of 12 compound contacts on Si and Ge, half of them sputtered nitrides and most with one reading, it was 0.30 eV off (root mean square). The difference between two contacts was 0.36 eV off, which is worse than the 0.26 eV of predicting none, and had the right sign in only 7 of 18 pairs that differ by 0.2 eV or more. Three of the nitrides, including the worst miss, had an amorphous layer at the interface, which the calculation lacks, but it fails without them too. SiGe and interface energies are unchecked. So these values are this method's, and aren't known to be a real contact's.", "properties": {}}, "notes": ["with one cell, the barrier is that of the arrangement found, and another search could give a different one", "every interface is clean and at 0 K; the search lets the outer 3 to 4 Å of each crystal mix, which for a reactive metal can take up most or all of the contact, as that may be only 11 Å thick", "the search is short and can miss the lowest arrangement, and the barriers have no image lowering or band bending", "the k-mesh is shifted to leave out the zone's centre, so states at a band's very edge aren't sampled; a negative barrier means that the Fermi level lies in the band, and its size is rough", "VASP supplied the band edges' small steps from the k-mesh to the true extrema, and the spin–orbit shift"], "electron_barrier_eV": 0.23, "hole_barrier_eV": 0.89, "hse06_band_gap_eV": 1.12, "interface_energy_J_per_m2": 1.25, "interface_energy_with_no_reservoir_J_per_m2": 2.69, "values_are": "means over the cells", "cells_without_a_result": 0, "barrier_standard_error_eV": 0.14, "barrier_standard_error_is": "from the 0.14 eV by which such a contact's cells usually scatter", "chemical_potentials_against_the_elements_eV": {"Si": 0.0, "Ti": -1.59, "S": -1.59}, "cells": [{"contact_face": "(0001)", "contact_strains_percent": [-0.1, -3.9], "area_angstrom2": 44.4, "formula": "S30Si48Ti25", "electron_barrier_eV": 0.23, "hole_barrier_eV": 0.89, "interface_energy_J_per_m2": 1.25, "k_mesh": [6, 4, 1], "largest_force_eV_per_angstrom": 0.05, "relaxation_settled": true, "thickest_mixed_layer_angstrom": 0.0, "contact_atoms": 55, "contact_atoms_over_3.6_angstrom_from_the_semiconductors": 43, "structure_from_the_learned_potential": {"lattice_angstrom": [[3.846, 3.846, 0.0], [-7.693, 3.846, 0.0], [-1.33, 0.76, 40.254]], "species": ["S", "S", "S", "S", "S", "Ti", "Ti", "Ti", "Ti", "Ti", "S", "S", "S", "S", "S", "Si", "Si", "Si", "Si", "Si", "Si", "Si", "Si", "Si", "Si", "Si", "Si", "Si", "Si", "Si", "Si", "Si", "Si", "Si", "Si", "Si", "Si", "Si", "Si", "Si", "Si", "Si", "Si", "Si", "Si", "Si", "Si", "Si", "Si", "Si", "Si", "Si", "Si", "Si", "Si", "Si", "Si", "Si", "Si", "Si", "Si", "Si", "Si", "S", "S", "S", "S", "S", "Ti", "Ti", "Ti", "Ti", "Ti", "S", "S", "S", "S", "S", "Ti", "Ti", "Ti", "Ti", "Ti", "S", "S", "S", "S", "S", "Ti", "Ti", "Ti", "Ti", "Ti", "S", "S", "S", "S", "S", "Ti", "Ti", "Ti", "Ti", "Ti"], "cartesian_positions_angstrom": [[-4.472, 5.051, -15.304], [-1.392, 5.814, -15.291], [-2.164, 2.734, -15.26], [0.145, 0.452, -15.264], [0.914, 3.522, -15.248], [-3.172, 6.334, -13.674], [-3.969, 3.29, -13.632], [-0.889, 4.052, -13.616], [1.495, 1.742, -13.61], [-1.616, 0.962, -13.575], [-5.734, 3.792, -12.169], [0.394, 5.363, -12.135], [-0.288, 2.281, -12.131], [2.809, 3.002, -12.059], [-2.754, 4.569, -12.078], [-3.85, 5.71, -10.374], [0.048, 5.047, -9.97], [-0.01, 2.64, -9.96], [-1.955, 5.799, -8.943], [-5.719, 5.755, -8.898], [-1.913, 1.928, -8.776], [-5.77, 3.844, -7.527], [-1.998, 3.892, -7.481], [2.002, 3.821, -7.462], [-3.883, 3.853, -6.109], [3.889, 3.839, -6.102], [-0.002, 3.849, -6.153], [-3.846, 5.77, -4.76], [0.0, 1.923, -4.76], [0.0, 5.77, -4.76], [-1.923, 1.923, -3.4], [-1.923, 5.77, -3.4], [1.923, 1.923, -3.4], [-1.923, 3.846, -2.04], [-5.77, 3.846, -2.04], [1.923, 3.846, -2.04], [3.846, 3.846, -0.68], [0.0, 3.846, -0.68], [-3.846, 3.846, -0.68], [0.0, 1.923, 0.68], [0.0, 5.77, 0.68], [-3.846, 5.77, 0.68], [-1.923, 5.77, 2.04], [1.923, 1.923, 2.04], [-1.923, 1.923, 2.04], [-5.77, 3.846, 3.4], [1.923, 3.846, 3.4], [-1.923, 3.846, 3.4], [0.0, 3.846, 4.76], [-3.846, 3.846, 4.76], [0.0, 0.0, 4.76], [0.0, 5.768, 6.155], [-3.889, 5.777, 6.104], [0.038, 1.916, 6.108], [-2.004, 5.799, 7.468], [-1.847, 1.88, 7.478], [1.923, 1.926, 7.528], [-1.93, 3.84, 8.775], [-5.815, 3.864, 8.905], [1.958, 3.82, 8.939], [-3.829, 3.128, 9.958], [-0.044, 4.57, 9.968], [0.005, 0.047, 10.376], [-1.076, 1.201, 12.069], [-2.79, 6.614, 12.063], [-3.543, 3.493, 12.129], [-0.379, 4.254, 12.136], [1.904, 1.979, 12.168], [-2.215, 4.805, 13.58], [-5.325, 4.031, 13.611], [-2.943, 1.72, 13.618], [0.136, 2.479, 13.631], [3.187, 3.288, 13.675], [-0.896, 6.095, 15.245], [-3.974, 5.32, 15.262], [-1.665, 3.036, 15.259], [1.407, 3.803, 15.288], [0.642, 0.72, 15.301], [0.103, 2.507, 16.885], [3.19, 3.255, 16.88], [-2.194, 4.803, 16.865], [-2.974, 1.74, 16.869], [-5.261, 4.022, 16.877], [1.89, 1.961, 18.505], [-2.724, 6.579, 18.504], [-0.419, 4.278, 18.503], [-1.19, 1.195, 18.502], [-3.492, 3.507, 18.505], [0.11, 2.498, 20.126], [3.19, 3.265, 20.127], [-2.195, 4.803, 20.128], [-2.966, 1.727, 20.126], [-5.27, 4.032, 20.129], [0.644, 0.721, 21.749], [-3.97, 5.334, 21.752], [-1.668, 3.023, 21.748], [1.41, 3.797, 21.748], [-0.894, 6.097, 21.751], [0.102, 2.51, 23.378], [3.19, 3.277, 23.375], [-2.186, 4.79, 23.386], [-2.966, 1.729, 23.391], [-5.262, 4.024, 23.371]]}, "structure_relaxed_in_r2scan": {"lattice_angstrom": [[3.846, 3.846, 0.0], [-7.693, 3.846, 0.0], [-1.441, 0.796, 40.25]], "species": ["S", "S", "S", "S", "S", "Ti", "Ti", "Ti", "Ti", "Ti", "S", "S", "S", "S", "S", "Si", "Si", "Si", "Si", "Si", "Si", "Si", "Si", "Si", "Si", "Si", "Si", "Si", "Si", "Si", "Si", "Si", "Si", "Si", "Si", "Si", "Si", "Si", "Si", "Si", "Si", "Si", "Si", "Si", "Si", "Si", "Si", "Si", "Si", "Si", "Si", "Si", "Si", "Si", "Si", "Si", "Si", "Si", "Si", "Si", "Si", "Si", "Si", "S", "S", "S", "S", "S", "Ti", "Ti", "Ti", "Ti", "Ti", "S", "S", "S", "S", "S", "Ti", "Ti", "Ti", "Ti", "Ti", "S", "S", "S", "S", "S", "Ti", "Ti", "Ti", "Ti", "Ti", "S", "S", "S", "S", "S", "Ti", "Ti", "Ti", "Ti", "Ti"], "cartesian_positions_angstrom": [[-4.385, 5.033, -15.286], [-1.312, 5.794, -15.292], [-2.078, 2.698, -15.266], [0.234, 0.416, -15.262], [1.008, 3.484, -15.25], [-3.068, 6.346, -13.636], [-3.878, 3.254, -13.64], [-0.777, 4.003, -13.637], [1.559, 1.703, -13.603], [-1.535, 0.93, -13.576], [-5.601, 3.774, -12.114], [0.463, 5.323, -12.127], [-0.216, 2.245, -12.115], [2.913, 2.951, -12.025], [-2.642, 4.528, -12.133], [-3.973, 5.573, -10.331], [0.013, 5.048, -9.976], [-0.047, 2.634, -9.942], [-2.014, 5.801, -8.98], [-5.778, 5.799, -8.837], [-1.956, 1.925, -8.769], [-5.8, 3.839, -7.535], [-2.024, 3.904, -7.495], [1.972, 3.844, -7.426], [-3.903, 3.854, -6.116], [3.875, 3.836, -6.094], [-0.032, 3.858, -6.151], [-3.846, 5.77, -4.76], [0.0, 1.923, -4.76], [0.0, 5.77, -4.76], [-1.923, 1.923, -3.4], [-1.923, 5.77, -3.4], [1.923, 1.923, -3.4], [-1.923, 3.846, -2.04], [-5.77, 3.846, -2.04], [1.923, 3.846, -2.04], [3.846, 3.846, -0.68], [0.0, 3.846, -0.68], [-3.846, 3.846, -0.68], [0.0, 1.923, 0.68], [0.0, 5.77, 0.68], [-3.846, 5.77, 0.68], [-1.923, 5.77, 2.04], [1.923, 1.923, 2.04], [-1.923, 1.923, 2.04], [-5.77, 3.846, 3.4], [1.923, 3.846, 3.4], [-1.923, 3.846, 3.4], [0.0, 3.846, 4.76], [-3.846, 3.846, 4.76], [0.0, 0.0, 4.76], [0.033, 5.759, 6.153], [-3.87, 5.78, 6.094], [0.06, 1.915, 6.114], [-1.969, 5.776, 7.432], [-1.816, 1.865, 7.492], [1.957, 1.928, 7.533], [-1.886, 3.843, 8.767], [-5.758, 3.823, 8.846], [2.016, 3.812, 8.974], [-3.791, 3.131, 9.942], [-0.006, 4.564, 9.97], [0.12, 0.154, 10.342], [-1.138, 1.225, 12.115], [-2.854, 6.644, 12.023], [-3.578, 3.509, 12.113], [-0.413, 4.277, 12.126], [1.819, 1.983, 12.111], [-2.255, 4.823, 13.574], [-5.351, 4.051, 13.601], [-3.008, 1.749, 13.628], [0.091, 2.498, 13.635], [3.126, 3.255, 13.634], [-0.945, 6.114, 15.245], [-4.02, 5.336, 15.26], [-1.706, 3.052, 15.261], [1.373, 3.805, 15.287], [0.6, 0.72, 15.283], [0.07, 2.512, 16.871], [3.157, 3.262, 16.875], [-2.235, 4.818, 16.854], [-3.006, 1.744, 16.855], [-5.306, 4.034, 16.866], [1.861, 1.972, 18.503], [-2.751, 6.59, 18.503], [-0.447, 4.289, 18.497], [-1.22, 1.206, 18.498], [-3.519, 3.518, 18.501], [0.082, 2.505, 20.12], [3.161, 3.272, 20.123], [-2.221, 4.809, 20.126], [-2.997, 1.736, 20.12], [-5.3, 4.04, 20.126], [0.613, 0.727, 21.743], [-3.999, 5.339, 21.748], [-1.699, 3.027, 21.745], [1.379, 3.802, 21.743], [-0.925, 6.103, 21.75], [0.084, 2.512, 23.381], [3.161, 3.286, 23.371], [-2.216, 4.802, 23.391], [-2.986, 1.727, 23.392], [-5.291, 4.035, 23.375]]}}], "notes_on_the_results": {"notes": ["the search could add or remove atoms at the chemical potentials given, as if from a reservoir, and the interface energy includes what that gained; had the two crystals been their only source, with pure elements left over, the same cells would give 2.69 J/m², or less if those elements reacted in turn"]}, "run_times": ["structure search with the learned potential PET-MAD (103 atoms): 538 s on 16 vCPUs (AMD EPYC).", "r²SCAN relaxation in our DFT code (103 atoms): 100 s on 16 vCPUs (AMD EPYC).", "r²SCAN single point in our DFT code (103 atoms): 281 s on 16 vCPUs (AMD EPYC)."]}